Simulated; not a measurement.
{"formula": "PrGdCu2O2S2", "space_group": "P4mm", "property": "band gap", "method": {"name": "HSE06, without phonons or spin–orbit coupling", "program": "our DFT code", "known_error": "In our tests on 80 compounds of Cu or Ag, HSE06 missed the measured gap by 0.35 eV on average, and was usually too narrow."}, "notes": ["Whether the gap is direct is judged in the zone of the magnetic cell, which is twice as large as the crystal's primitive cell and folds its bands.", "Real 4f levels can lie within the gap, and absorb light below it.", "HSE06 with spin–orbit coupling isn't set up here for magnets.", "The remaining notes are on the crystal's structure and ground state.", "Pr is calculated as trivalent, with its 4f electrons held in the core, so their moment and levels are left out. Its PAW file is pslibrary's, regenerated with an added f projector that was set by agreement with VASP.", "Pr's filled 4f level can really lie above the anions' bands, and narrow the gap greatly. Pr₂O₃'s measured optical gap is 3.9 eV (quoted by Boust et al., arXiv:2110.00400), while in our test HSE06 gave 5.3 with Pr's 4f shell frozen.", "r²SCAN can choose the wrong magnetic order, or give one to a crystal that really has none."], "values": {"band_gap_eV": 2.79, "gap_type": "direct", "least_direct_gap_eV": 2.79, "band_gap_with_spin_orbit_eV": null}, "structure": {"cell": {"a": 3.901, "c": 8.434}, "sites": [["Pr", "1a", 0, 0, 0], ["Gd", "1b", 0.5, 0.5, 0.2884], ["Cu", "2c", 0.5, 0, 0.6418], ["O", "2c", 0.5, 0, 0.1539], ["S", "1a", 0, 0, 0.4807], ["S", "1b", 0.5, 0.5, 0.8122]], "relaxed_in": "r²SCAN", "starting_structure": "a calculated one from the Open Quantum Materials Database"}, "ground_state": {"method": "r²SCAN", "program": "our DFT code", "energy_above_hull_meV_per_atom": 15, "band_gap_eV": 2.02, "magnetic_order_without_the_4f_moments_of_Pr": "antiferromagnetic"}, "run_times": {"this_property": ["Our DFT code, HSE06 single point (16 atoms, 32 k-points, spin-polarised): 2.3 min on 16 vCPUs (Intel Xeon)."]}}